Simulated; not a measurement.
{"formula": "CdMnIn2Cl6", "space_group": "R-3", "property": "magnetic ground state among collinear orders", "method": {"name": "r²SCAN+U+rVV10 (U = 1.7 eV on Mn)", "program": "dft", "known_error": "On oxides and halides with a U in our tests, it told rightly whether a magnet has a net moment or is an antiferromagnet in 158 of 184, missed measured ordered moments by 0.3 μB on average, and gave an order to 10 of 11 that really have none. Its competing phases and elements may have used any of our builds. Put on one zero, their energies agreed within 0.13 meV per atom in nine of ten, but about one magnetic run in fifty ended in another state."}, "notes": ["The moments are spins alone, and a site's is that within a sphere whose radius is about 0.4 of its atom's shortest bond.", "In our tests on five chlorides and bromides, the gap in r²SCAN with a U was up to 1.5 eV too narrow."], "caution": "Some of these results are doubtful; see the notes after them.", "structure": {"cell": {"a": 7.2, "c": 17.179}, "sites": [["Cd", "3a", 0, 0, 0], ["Mn", "3b", 0, 0, 0.5], ["In", "6c", 0, 0, 0.2538], ["Cl", "18f", 0.0083, 0.4437, 0.2496]], "relaxed_in": "r²SCAN+U+rVV10 (U = 1.7 eV on Mn)", "starting_structure": "a calculated one from the Alexandria database"}, "values": {"magnetic_order": "antiferromagnetic", "kind_of_order_is_decided_in_this_method": true, "net_moment_μB_per_formula_unit": 0.0, "site_moments_μB": {"Mn": [4.46, -4.46]}, "list_of_orders": [{"order": "the ground state's order (spins opposed in 2/3 of the Mn–Mn pairs at 7.08 Å)", "energy_meV_per_magnetic_atom": -6.4}, {"order": "spins opposed in all of the Mn–Mn pairs at 7.08 Å", "energy_meV_per_magnetic_atom": -5.1}, {"order": "spins opposed in 1/3 of the Mn–Mn pairs at 7.08 Å", "energy_meV_per_magnetic_atom": -4.4}, {"order": "parallel spins", "energy_meV_per_magnetic_atom": 0}]}, "ground_state": {"method": "r²SCAN+U+rVV10", "program": "dft", "energy_above_hull_meV_per_atom": 31}, "notes_on_the_results": {"notes": ["By their coarse meshes of k-points, the list's energies can be several meV off.", "Spins are opposed in 2/3 of the Mn–Mn pairs at 7.08 Å and in 2/3 at 7.20 Å. The spins form alternating (012) layers, 5.0 Å apart. With its spins parallel, the net moment is 5.00 μB per formula unit, which counts the spin outside the spheres too.", "This is the lowest state found from four collinear starts. The list's distances and energies, per Mn, are from rougher runs with fewer k-points, on the structure relaxed from parallel spins. With the two compared states relaxed and with the full k-points, this state lies 6.4 meV per Mn below parallel spins."]}}